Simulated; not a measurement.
{"formula": "KTlO2", "space_group": "R-3m", "property": "doping limits", "method": {"name": "r²SCAN supercells of the charged native defects, at one k-point, corrected for their size, and set against HSE06's band edges", "program": "VASP 6.6.1, with our DFT code for the band edges and the permittivity, and pydefect 0.10.1 for the correction", "known_error": "Where two crystals' limits differed by 0.75 eV or more, the one with the lower value had reached the higher measured carrier density in 26 of 26 p-type pairs, mostly against three oxides, and 36 of 47 n-type ones, and in wide gaps the limits can be too hopeful by 0.7 eV or more."}, "notes": ["The limits are from vacancies of K, Tl and O; interstitial K, Tl and O; the antisites O on K, O on Tl, K on O, Tl on O, Tl on K and K on Tl. Net charges are in brackets, with any spin. With its electrons paired, each is taken at its usual charges, or, if it has none, at growing charges of both signs, up to one that is too great for it, and beyond 4 only as far as its ions' full charges lead. Unpaired electrons are tried where one of those states has a level for them. A listed state needn't be the defect's stable one anywhere in the gap, and at a high charge may include carriers that the host traps beside it. The supercell has 64 atoms, and its images lie 10.0 Å apart. There, at one mean-value k-point, away from Γ, VASP relaxed 74 defect structures with PBEsol, and then, with r²SCAN, each defect's best at each charge that it held. A relaxation stops, often at its first step in the second functional, once it is predicted to gain under 4 meV more in the first or 8 meV in the second, and that gain is counted. One that runs out of steps may have up to 50 meV left. The size correction (after Kumagai and Oba) uses a static permittivity of 7.9 to 15.1 by axis.", "A limit is the Fermi level at which the first of these native defects costs nothing, and says nothing of whether a dopant dissolves or is shallow.", "The remaining notes are on the crystal's structure and ground state.", "The gap in r²SCAN is typically 20 to 30% too narrow, by our tests."], "structure": {"cell": {"a": 3.449, "c": 18.302}, "sites": [["K", "3a", 0, 0, 0], ["Tl", "3b", 0, 0, 0.5], ["O", "6c", 0, 0, 0.232]], "relaxed_in": "r²SCAN", "starting_structure": "a calculated one from the Materials Project"}, "values": {"host_band_gap_eV": 2.08, "p_type_limit_above_valence_band_eV": 1.02, "n_type_limit_below_conduction_band_eV": -0.89, "growth_for_these_limits": "the best for each doping"}, "ground_state": {"method": "r²SCAN", "program": "our DFT code", "energy_above_hull_meV_per_atom": 0, "magnetic_order": "none"}, "notes_on_the_results": {"notes": ["Aligned by the mean electrostatic potential, HSE06's valence-band top lies 0.64 eV below r²SCAN's, and its conduction-band bottom 0.15 eV above r²SCAN's, whose gap is 1.29 eV with the supercell's settings. These values leave out spin–orbit coupling, which narrows the ground state's gap by 0.05 eV. The chemical potentials are bounded by the crystal's competing phases, calculated in our DFT code with r²SCAN at 0 K, and by O₂ at 1000 K and 1 bar, with free energies from CODATA and the NIST-JANAF tables. Any lower form of its own formula is ignored.", "p-type limit: 1.02 eV, counted from the valence-band top into the gap. With the Fermi level there, the O vacancy (2+) costs nothing. This is in the growth that favours p-type doping most, with chemical potentials, counted from the elements at 0 K, of −1.43 eV for K, −1.10 eV for Tl and −1.10 eV for O, in equilibrium with O₂ gas at 1000 K and 1 bar and solid K₃TlO₃ (structure by analogy).", "In that growth, with the Fermi level at the valence-band top, the formation energies, in the order in which the donors would pin it, are −2.04 eV for the O vacancy (2+), −1.79 eV for Tl on K (2+), −0.24 eV for the O vacancy (+, spin 1/2), −0.03 eV for Tl on K (+, spin 1/2), −0.03 eV for K on O (3+), 0.44 eV for interstitial Tl (3+), 1.20 eV for Tl on O (3+), 1.84 eV for O on K (3+), 1.35 eV for K on O (2+, spin 1/2), 1.75 eV for O on K (2+, spin 1/2), 1.98 eV for interstitial Tl (2+, spin 1/2), 3.23 eV for Tl on O (2+, spin 1/2), 1.75 eV for interstitial K (+), 4.80 eV for O on Tl (2+, spin 1/2), 2.46 eV for O on K (+, spin 1), 3.12 eV for K on O (+), 3.43 eV for interstitial Tl (+), 4.64 eV for O on Tl (+, spin 1) and 4.96 eV for Tl on O (+). Where a defect costs more at a greater charge, by these energies it never takes that charge with the Fermi level in the gap. Around the O vacancy (2+), its 3 nearest Tl (at first 2.32 Å away) move about 0.2 Å outwards, and its 3 nearest K (at first 2.72 Å away) move about 0.05 Å outwards.", "n-type limit: −0.89 eV, counted from the conduction-band bottom into the gap, and so inside the band. Only with the Fermi level there would K on Tl (2−) and the K vacancy (−) cost nothing. This is in the growth that favours n-type doping most, with chemical potentials, counted from the elements at 0 K, of −1.50 eV for K, −0.39 eV for Tl and −1.42 eV for O, in equilibrium with solid KTlO from the Materials Project.", "In that growth, with the Fermi level at the conduction-band bottom, the formation energies, in the order in which the acceptors would pin it, are 1.78 eV for K on Tl (2−), 0.89 eV for the K vacancy (−), 3.74 eV for the Tl vacancy (3−), 6.21 eV for O on K (3−), 4.32 eV for the Tl vacancy (2−, spin 1/2), 6.53 eV for O on Tl (3−), 4.40 eV for O on K (2−, spin 1/2), 4.55 eV for interstitial O (2−), 7.95 eV for Tl on O (3−), 5.69 eV for O on Tl (2−, spin 1/2), 7.07 eV for Tl on O (2−, spin 1/2), 3.63 eV for O on K (−), 5.95 eV for O on Tl (−) and 6.48 eV for Tl on O (−, spin 1). Where a defect costs more at a greater charge, by these energies it never takes that charge with the Fermi level in the gap. K on Tl (2−) has 6 O at 2.57 Å, where Tl had 6 O at 2.32 Å.", "O on Tl (3+), Tl on O (5+), Tl on O (4+) and K on Tl (−) are left out, since each doesn't hold that charge here, and takes electrons from the valence band or from distant atoms. Interstitial O (−), O on Tl (5−), O on Tl (4−) and K on O (−) are left out, since each doesn't hold that charge here, and gives electrons to the conduction band or to distant atoms. Whether a defect holds a charge was tested only in PBEsol or r²SCAN, so a state that is left out might be held with the Fermi level between r²SCAN's band edge and HSE06's. The n-type limit lies beyond r²SCAN's own band edge, so such a state could pin the Fermi level sooner. A hole or an electron in a wide orbital that is made of a band's own states is taken to move with that band's edge from r²SCAN to HSE06. The formation energies above include that change, which is 0.64 eV for O on Tl (2+, spin 1/2) and 0.15 eV for Tl on O (2+, spin 1/2). Far inside a band, a charge state that wasn't calculated can form first. So may one that the defect doesn't hold at the band's edge. Such a limit can therefore be too hopeful, by up to about 1 eV."]}, "run_times": {"this_property": ["Our DFT code, r²SCAN single point (4 atoms, 196 k-points): 5 s on 4 vCPUs (AMD EPYC).", "Our DFT code, HSE06 single point (4 atoms, 256 k-points): 10 s on 16 vCPUs (AMD EPYC).", "Our DFT code, r²SCAN single point with band energies (4 atoms, 432 k-points, bands at 4 k-points): 5 s on 4 vCPUs (AMD EPYC).", "Our DFT code, r²SCAN DFPT Γ-point phonons, permittivity and Born charges with their ground state (4 atoms, 432 k-points, further k-points of its own for the field's response): 13 s on 16 vCPUs (AMD EPYC).", "pydefect, finite-size charge corrections, 111 runs: 2 to 3 s each on 4 vCPUs, summing to 3.7 min.", "Its runs, timed or not, include those on the perfect crystal, and any on an element, but not those behind its hull of competing phases."]}}